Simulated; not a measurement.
{"formula": "SrPb2Br6", "space_group": "C2/m", "property": "electric field gradients and quadrupole couplings", "method": {"name": "r²SCAN+rVV10", "program": "dft", "known_error": "In our tests on 74 crystals, 83 quadrupole couplings of various elements lay typically 10% from the measured ones, and within 25% four times in five, though small ones can be far off."}, "notes": ["The gradients are for atoms at rest. Vzz is the tensor's principal value of largest size. A coupling is the size of eQVzz/h, for the isotope's tabulated quadrupole moment Q (Stone, IAEA, INDC(NDS)-0833, 2021). A site's number counts its element's sites in the structure's order.", "Spin–orbit coupling is left out, which can move the gradients at and beside Pb. In our tests it moved some heavy elements' by next to nothing, and Bi's in Bi₂Se₃ by over half.", "We haven't compared a gradient at Pb with measurement, so the known error doesn't cover it.", "The remaining notes are on the crystal's structure and ground state.", "Without spin–orbit coupling, the gap in r²SCAN+rVV10 of a halide of Tl or Pb is typically about 10% too narrow.", "With spin–orbit coupling a gap in r²SCAN+rVV10 is usually too narrow, so it needn't be nearer the real one than the gap without."], "caution": "The crystal's structure or ground state is in some doubt; see the notes after the results.", "values": {"sites": {"Sr": {"Vzz_1e21_V_per_m2": 3.65, "asymmetry": 0.39, "isotope": "87Sr", "quadrupole_coupling_size_MHz": 26.9, "highest_NQR_line_MHz": 4.42}, "Pb": {"Vzz_1e21_V_per_m2": 4.03, "asymmetry": 0.39}, "Br1": {"Vzz_1e21_V_per_m2": -9.87, "asymmetry": 0.47, "Vzz_axis": "at 81° to its shortest bond (to Pb)", "isotope": "79Br", "quadrupole_coupling_size_MHz": 73.7, "highest_NQR_line_MHz": 38.2}, "Br2": {"Vzz_1e21_V_per_m2": 6.62, "asymmetry": 0.65, "Vzz_axis": "at 15° to its shortest bond (to Pb)", "isotope": "79Br", "quadrupole_coupling_size_MHz": 49.4, "highest_NQR_line_MHz": 26.4}, "Br3": {"Vzz_1e21_V_per_m2": 2.21, "asymmetry": 0.63, "Vzz_axis": "at 49° to its shortest bond (to Sr)", "isotope": "79Br", "quadrupole_coupling_size_MHz": 16.5, "highest_NQR_line_MHz": 8.77}}}, "structure": {"cell": {"a": 17.854, "b": 4.531, "c": 7.722, "beta": 87.38}, "sites": [["Sr", "2a", 0, 0, 0], ["Pb", "4i", 0.3517, 0, 0.5938], ["Br", "4i", 0.1577, 0, 0.143], ["Br", "4i", 0.1878, 0, 0.656], ["Br", "4i", 0.52, 0, 0.7382]], "relaxed_in": "r²SCAN+rVV10", "starting_structure": "a calculated one from the Alexandria database"}, "ground_state": {"method": "r²SCAN+rVV10", "program": "dft", "energy_above_hull_meV_per_atom": 30, "magnetic_order": "none"}, "notes_on_the_results": {"notes": ["By Löwdin's projections, Br1's p orbital along the axis of Vzz holds 1.88 electrons, and the two across it 1.76 each on average; Br2's p orbital along the axis of Vzz holds 1.74 electrons, and the two across it 1.81 each on average; Br3's p orbital along the axis of Vzz holds 1.80 electrons, and the two across it 1.82 each on average. These counts move charge from anions to cations, so they compare only between sites with like neighbours, and to about 0.03 electron. In our tests an imbalance of under 0.2 electron followed the gradient poorly.", "The remaining notes are on the crystal's structure and ground state.", "The crystal's relaxation moved far from the starting structure.", "The crystal's strongest bonds, judged by their lengths, formed layers before its relaxation, and now form a three-dimensional network."]}, "run_times": {"this_property": ["r²SCAN+rVV10 single point with electric field gradients (9 atoms, 150 k-points): 8 s on 16 vCPUs (Intel Xeon).", "r²SCAN+rVV10 single point (9 atoms, 150 k-points): 12 s on 16 vCPUs (Intel Xeon).", "Together these used 5.3 vCPU-minutes."]}}